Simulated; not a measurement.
{"material": "amorphous Ge₃₀Sb₁₈Te₅₂", "nominal_atomic_percent": {"Ge": 30.0, "Sb": 18.0, "Te": 52.0}, "how_its_cells_were_made": "A learned potential (a NEP) cooled 6 melts of about 100 atoms (starting temperature 1200 K) at 0.7 to 2.1 K/ps, under 0.3 GPa, and another, PET-MAD, annealed them. VASP, in r²SCAN+rVV10 without spin, then relaxed each glass's atoms and volume at 0 K. The melts were cooled under a load, which was chosen to bring six trial glasses near their measured densities. So fast a quench leaves more disorder than a real glass has, and the composition may really crystallise or unmix.", "cell": "Number 5 of 6. One cell's values scatter about the glass's.", "atoms_in_the_cell": {"Ge": 30, "Sb": 18, "Te": 52}, "structure": {"method": "A learned potential's quench, last relaxed in r²SCAN+rVV10 by our DFT code.", "cubic_cell_side_angstrom": 14.685, "positions_angstrom": {"Ge": [[2.67, 12.76, 10.96], [8.07, 3.28, 13.59], [9.08, 14.18, 5.43], [0.13, 1.65, 8.42], [0.91, 2.19, 13.32], [6.1, 11.03, 8.13], [9.37, 2.31, 0.96], [0.89, 8.04, 3.49], [6.45, 5.78, 11.3], [2.04, 11.92, 8.62], [9.93, 3.34, 4.39], [4.53, 1.65, 12.04], [8.5, 7.18, 3.03], [8.96, 1.93, 9.38], [12.83, 14.21, 11.58], [13.72, 1.75, 2.63], [3.25, 5.19, 14.26], [6.07, 4.44, 3.03], [6.47, 7.6, 9.38], [5.86, 7.61, 5.48], [11.69, 3.36, 7.25], [3.73, 10.27, 7.97], [4.6, 3.67, 1.06], [0.85, 6.05, 0.09], [10.9, 13.68, 7.19], [4.47, 11.94, 0.56], [10.64, 4.78, 11.18], [3.15, 0.25, 2.07], [9.43, 10.56, 2.08], [0.29, 12.91, 0.26]], "Sb": [[2.85, 5.35, 8.66], [2.37, 3.27, 4.92], [0.3, 8.61, 13.83], [10.83, 10.57, 12.74], [5.48, 8.13, 1.2], [5.4, 0.46, 7.11], [11.07, 7.97, 5.37], [7.02, 12.3, 14.02], [6.68, 11.47, 10.69], [14.2, 10.84, 8.95], [3.7, 8.42, 9.85], [10.6, 14.37, 0.81], [12.73, 12.09, 4.08], [12.94, 6.2, 11.32], [8.68, 13.38, 9.92], [13.96, 6.73, 7.41], [8.98, 8.47, 10.48], [2.43, 11.69, 4.19]], "Te": [[8.12, 9.69, 14.0], [0.68, 13.95, 2.8], [6.78, 12.75, 6.23], [3.56, 10.33, 11.87], [2.4, 13.47, 6.51], [5.54, 5.56, 7.75], [14.5, 5.8, 2.48], [7.01, 9.37, 3.48], [5.14, 13.83, 10.36], [2.2, 2.83, 1.78], [3.07, 9.75, 1.13], [3.64, 9.35, 5.56], [0.62, 8.34, 9.82], [13.81, 11.6, 11.76], [8.03, 13.08, 1.85], [10.47, 2.49, 12.32], [4.76, 6.99, 13.06], [10.42, 11.57, 8.72], [9.83, 13.44, 12.5], [1.78, 6.24, 6.21], [4.52, 1.36, 4.52], [6.53, 3.14, 10.9], [13.74, 4.12, 9.02], [12.41, 5.45, 5.33], [2.76, 2.59, 7.9], [13.31, 0.35, 14.21], [7.54, 9.03, 7.2], [7.95, 1.86, 6.8], [7.93, 1.96, 3.09], [13.41, 13.33, 6.52], [14.4, 9.76, 1.66], [11.51, 0.89, 8.9], [11.55, 8.04, 9.38], [8.39, 5.67, 5.13], [11.3, 3.77, 2.04], [11.79, 11.53, 0.7], [14.41, 2.27, 5.2], [11.65, 0.1, 3.46], [13.85, 4.29, 13.65], [8.91, 6.37, 12.48], [2.86, 13.85, 14.13], [7.55, 5.69, 1.11], [10.11, 11.3, 4.75], [5.84, 1.58, 14.46], [10.96, 7.87, 2.52], [0.67, 0.75, 10.92], [12.2, 7.86, 13.62], [4.0, 6.45, 2.98], [2.75, 3.81, 12.07], [4.86, 12.68, 3.09], [13.77, 9.15, 5.42], [9.64, 4.58, 8.73]]}}, "density": {"method": "The volume that VASP's r²SCAN+rVV10 gave after the learned potential's quench.", "known_error": "It was about 4% under the measured density in 32 chalcogenide glasses and films.", "g_per_cm3": 5.77}, "thermal_conductivity": {"method": "Calculated by the harmonic theory of Allen and Feldman, in r²SCAN+rVV10 without spin, by our plane-wave PAW DFT code. That relaxed the cell's atoms again at its volume, to 0.003 eV/Å, and found its force constants by perturbation theory, at 300 eV and Γ. They were interpolated to 4×4×4 wavevectors. The long-ranged forces of the Born charges are left out in this cell, where the filled and empty levels at that k-point, which may be a defect's, lie within 0.5 eV, and the levels there are smeared by 0.05 eV. A mode's diffusivity sums its couplings to the others by the heat flux, and we gave that sum's delta function a Gaussian's standard deviation of 0.3 meV, which is four spacings of the lower half of the modes. The modes have Bose–Einstein statistics, and the structure is frozen at every temperature. Anharmonicity, the long free paths of sound waves, any electrons' heat and a film's interfaces are left out.", "known_error": "It usually reads low, and it failed its check on changes. For about 35 chalcogenide glasses and films at room temperature, it gave a median of about 0.75 of the measured value, and 0.6 to 1.15 for eight in ten. Most bulk selenides read about 0.7, as did Ge₂Sb₂Te₅, the best-measured film, while one laboratory's films and two Te-rich glasses mostly read high. It followed the changes among bulk Ge–Ga–Se glasses, but among like tellurides it did worse than assuming none. Other temperatures are unchecked, and many such glasses soften or crystallise below 600 K.", "at_300_k_w_per_m_k": 0.186, "along_x_y_and_z_at_300_k_w_per_m_k": [0.203, 0.176, 0.177], "by_temperature_w_per_m_k": {"100 K": 0.173, "150 K": 0.18, "200 K": 0.183, "250 K": 0.185, "300 K": 0.186, "400 K": 0.186, "500 K": 0.187, "600 K": 0.187}}, "notes_on_the_results": {"remarks": ["5 of the 6 melts showed Bragg peaks at first, and ended amorphous only when cooled again, faster."]}, "run_times": ["r²SCAN+rVV10 relaxation, perturbation theory and Allen–Feldman sums in our DFT code (100 atoms): 1,066 s on 16 vCPUs (AMD EPYC)."]}